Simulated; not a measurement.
{"formula": "Cs2PbTa6Cl18", "space_group": "R-3", "property": "electric field gradients and quadrupole couplings", "method": {"name": "r²SCAN", "program": "dft", "known_error": "In our tests on 74 crystals, 83 quadrupole couplings of various elements lay typically 10% from the measured ones, and within 25% four times in five, though small ones can be far off."}, "notes": ["The gradients are for atoms at rest. Vzz is the tensor's principal value of largest size. A coupling is the size of eQVzz/h, for the isotope's tabulated quadrupole moment Q (Stone, IAEA, INDC(NDS)-0833, 2021). A site's number counts its element's sites in the structure's order.", "Spin–orbit coupling is left out, which can move the gradients at and beside Pb and Ta. In our tests it moved some heavy elements' by next to nothing, and Bi's in Bi₂Se₃ by over half.", "We haven't compared a gradient at Pb with measurement, so the known error doesn't cover it.", "The remaining notes are on the crystal's structure and ground state.", "Without spin–orbit coupling, the gap in r²SCAN of a compound of Pb, Bi or Po can be far wider than the real one, as it is in PbTe and Bi₂Te₃.", "With spin–orbit coupling a gap in r²SCAN is usually too narrow, so it needn't be nearer the real one than the gap without."], "caution": "Some of these results are doubtful; see the notes after them.", "structure": {"cell": {"a": 9.58, "c": 26.344}, "sites": [["Cs", "6c", 0, 0, 0.276], ["Pb", "3a", 0, 0, 0], ["Ta", "18f", 0.036, 0.1891, 0.5446], ["Cl", "18f", 0.0196, 0.2578, 0.936], ["Cl", "18f", 0.0426, 0.2263, 0.3932], ["Cl", "18f", 0.0637, 0.259, 0.1661]], "relaxed_in": "r²SCAN", "starting_structure": "a measured one from the Crystallography Open Database"}, "values": {"sites": {"Cs": {"Vzz_1e21_V_per_m2": 2.24, "asymmetry": 0.0, "isotope": "133Cs", "quadrupole_coupling_size_MHz": 0.186, "highest_NQR_line_MHz": 0.04}, "Pb": {"Vzz_1e21_V_per_m2": -1.54, "asymmetry": 0.0}, "Ta": {"Vzz_1e21_V_per_m2": -19.2, "asymmetry": 0.01, "isotope": "181Ta", "quadrupole_coupling_size_MHz": 1475, "highest_NQR_line_MHz": 316}, "Cl1": {"Vzz_1e21_V_per_m2": 11.8, "asymmetry": 0.42, "Vzz_axis": "at 13° to its shortest bond (to Ta)", "isotope": "35Cl", "quadrupole_coupling_size_MHz": 23.3, "highest_NQR_line_MHz": 12.0}, "Cl2": {"Vzz_1e21_V_per_m2": -8.38, "asymmetry": 0.89, "Vzz_axis": "at 89° to its shortest bond (to Ta)", "isotope": "35Cl", "quadrupole_coupling_size_MHz": 16.6, "highest_NQR_line_MHz": 9.3}, "Cl3": {"Vzz_1e21_V_per_m2": -9.22, "asymmetry": 0.77, "Vzz_axis": "at 88° to its shortest bond (to Ta)", "isotope": "35Cl", "quadrupole_coupling_size_MHz": 18.2, "highest_NQR_line_MHz": 9.96}}}, "ground_state": {"method": "r²SCAN", "program": "dft", "energy_above_hull_meV_per_atom": 0, "magnetic_order": "none"}, "notes_on_the_results": {"notes": ["By Löwdin's projections, Cl1's p orbital along the axis of Vzz holds 1.71 electrons, and the two across it 1.90 each on average; Cl2's p orbital along the axis of Vzz holds 1.86 electrons, and the two across it 1.72 each on average; Cl3's p orbital along the axis of Vzz holds 1.87 electrons, and the two across it 1.71 each on average. These counts move charge from anions to cations, so they compare only between sites with like neighbours, and to about 0.03 electron. In our tests an imbalance of under 0.2 electron followed the gradient poorly.", "Where the asymmetry is near 1, Vzz's sign and axis say little."]}, "run_times": {"this_property": ["r²SCAN single point with electric field gradients (27 atoms, 4×4×4 k-mesh): 11 s on 16 vCPUs (AMD EPYC).", "r²SCAN single point (27 atoms, 4×4×4 k-mesh): 14 s on 16 vCPUs (AMD EPYC).", "Together these used 6.7 vCPU-minutes."]}}